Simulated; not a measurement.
{"formula": "Ba2Bi2O5", "space_group": "P2_1/c", "property": "quasiparticle band gap", "method": {"name": "G₀W₀ from r²SCAN, without phonons or spin–orbit coupling, but for the values that name the coupling", "program": "dft", "known_error": "In our tests on nine simple compounds of Tl, Pb or Bi, G₀W₀ from r²SCAN was 0.3 eV too wide on average with spin–orbit coupling."}, "notes": ["For the gap with spin–orbit coupling, each band edge is moved as the coupling moves it in r²SCAN.", "Excitons absorb light below this gap: by some tens of meV in a covalent semiconductor, by up to several tenths of an eV in an oxide, and by 1 to 4 eV where molecular ions or separate groups, such as NO₂⁻ or VO₄³⁻, hold them.", "The DFT code gives the quasiparticle levels, and our own scripts extrapolate them in plane waves and k-points and interpolate them onto a denser mesh of k-points.", "Coordinates of k are in the reciprocal axes of the conventional cell."], "caution": "The crystal's structure or ground state is in some doubt; see the notes after the results.", "values": {"band_gap_eV": 3.35, "gap_type": "indirect", "valence_top_at": "Γ", "conduction_bottom_at": "zone-boundary point k = (0.5, 0, 0)", "least_direct_gap_eV": 3.43, "least_direct_gap_at": "zone-boundary point k = (0.5, 0, 0)", "numerical_error_eV": 0.08, "quasiparticle_weight_at_valence_top": 0.76, "quasiparticle_weight_at_conduction_bottom": 0.81, "gap_between_the_same_states_in_r²SCAN_eV": 2.33, "gap_between_the_same_states_with_bare_exchange_eV": 9.1, "band_gap_with_spin_orbit_eV": 3.23, "gap_type_with_spin_orbit": "indirect, but nearly direct", "least_direct_gap_with_spin_orbit_eV": 3.29}, "structure": {"cell": {"a": 7.415, "b": 7.543, "c": 6.167, "beta": 100.4}, "sites": [["Ba", "4e", 0.3664, 0.0759, 0.2243], ["Bi", "4e", 0.1293, 0.6199, 0.2298], ["O", "2a", 0, 0, 0], ["O", "4e", 0.3089, 0.7313, 0.961], ["O", "4e", 0.3138, 0.0874, 0.7567]], "relaxed_in": "r²SCAN", "starting_structure": "a calculated one from the Materials Project"}, "ground_state": {"method": "r²SCAN", "program": "dft", "energy_above_hull_meV_per_atom": 0, "band_gap_eV": 2.33, "band_gap_with_spin_orbit_eV": 2.21, "magnetic_order": "none"}, "notes_on_the_results": {"notes": ["On 24 k-points, with the screening and the empty bands cut off at 100 eV, G₀W₀'s gap is an unconverged 2.98 eV. Extrapolating the mesh, from 8 and 24 points, changes that by 0.00 eV. Extrapolating the basis, by runs with harder PAW files and cutoffs of up to 260 eV on a coarser mesh, and by a remainder that is fitted to higher cutoffs in small cells, changes it by +0.38 eV. The numerical error is about ±0.08 eV, mostly from the basis.", "The remaining notes are on the crystal's structure and ground state.", "Learned potentials relaxed some other structures of this formula and put them higher, and DFT didn't calculate them, so one may still be lower."]}, "run_times": {"this_property": ["G₀W₀@r²SCAN quasiparticle energies with their ground state, 4 runs (18 atoms): from 19 s (2 k-points, 850 bands, 100 eV screening cutoff) to 69 s (2 k-points, 1,729 bands, 165 eV screening cutoff) on 4 vCPUs (AMD EPYC), summing to 2.8 min.", "G₀W₀@r²SCAN quasiparticle energies with their ground state, 2 runs (18 atoms): 31 s (24 k-points, 850 bands, 100 eV screening cutoff) and 67 s (2 k-points, 3,325 bands, 260 eV screening cutoff) on 16 vCPUs (AMD EPYC).", "r²SCAN single point with band energies (18 atoms, 36 k-points, bands at 9 k-points): 14 s on 4 vCPUs (Intel Xeon Platinum 8375C).", "r²SCAN+SOC single point with band energies (18 atoms, 36 k-points, with a search for the band edges over many further k-points): 4 s on one H100 GPU.", "Together these used 38 vCPU-minutes and 4 s of an H100."]}}